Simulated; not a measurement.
{"formula": "Fe(IO3)3", "space_group": "P6_3", "property": "surface energy and band edges", "of": {"face": "(1 1 -2 0)", "termination": "O, with IO at 0.79 Å, O (out of I2O2) at 0.95 Å, O at 1.27 Å, I2O (out of I2O2) at 2.46 Å, O at 2.80 Å, O at 2.98 Å and O at 3.61 Å beneath it as cut"}, "method": {"name": "r²SCAN on a slab", "program": "dft"}, "notes": ["The cut isn't flat, but goes round some atoms.", "The cut breaks 4.7 Fe–O (2.02 Å) bonds per nm², for the two new faces together.", "The slab is bare and stoichiometric. A learned potential (PET-OMat) chose its cut and starting positions, from which r²SCAN relaxed it, with its middle held.", "The values leave out spin–orbit coupling.", "The remaining notes are on the crystal's structure and ground state.", "r²SCAN can choose the wrong magnetic order, or give one to a crystal that really has none."], "caution": "Some of these results are doubtful; see the notes after them.", "values": {"surface_energy_J_per_m2": null, "ionisation_energy_eV": null, "electron_affinity_eV": null}, "structure": {"cell": {"a": 9.277, "c": 5.251}, "sites": [["Fe", "2b", "1/3", "2/3", 0], ["I", "6c", 0.0216, 0.3363, 0.3621], ["O", "6c", 0.0503, 0.2229, 0.1112], ["O", "6c", 0.1273, 0.5466, 0.2169], ["O", "6c", 0.1885, 0.7115, 0.7705]], "relaxed_in": "r²SCAN", "starting_structure": "a calculated one from the Materials Project", "slab": {"atoms": 78, "thickness_A": 13.9, "surface_cell": {"a": 5.25, "b": 16.07, "gamma": 90.0}}}, "ground_state": {"method": "r²SCAN", "program": "dft", "energy_above_hull_meV_per_atom": 0, "magnetic_order": "antiferromagnetic"}, "notes_on_the_results": {"notes": ["Those differ slightly, which adds to the error of any difference between the runs, and can by itself fail a check.", "More than 3.5 Å below the face, neighbouring atoms move 1.7 Å against each other as the slab relaxes, so it may no longer be a piece of this crystal. So its figures are unreliable, and none is given as a value.", "The remaining notes are on the crystal's structure and ground state.", "Without a U, the gap in r²SCAN of a compound with moments on an open d shell can be several times too narrow."], "on_the_method": {"known_error": "None applies, since it gives no value."}}, "run_times": {"this_property": ["The learned potential PET-OMat, first guess at the structure, which DFT may not use (26 atoms): 12 s on 4 vCPUs (AMD EPYC).", "The learned potential PET-OMat, screening and relaxations of candidate slabs, 5 runs: from 1.9 min (at most 96 atoms, 1 face) to 14 min (at most 200 atoms, 8 faces) on 16 vCPUs, summing to 25 min.", "r²SCAN relaxation in a fixed cell, 5 runs (spin-polarised, cell with vacuum): from 1.9 min (52 atoms, 8 k-points, 10 steps) to 5.5 min (130 atoms, 4 k-points, 9 steps) on 16 vCPUs (AMD EPYC), summing to 15 min.", "r²SCAN single point, 13 runs (spin-polarised): from 11 s (26 atoms, 36 k-points) to 5.0 min (26 atoms, 684 k-points) on 16 vCPUs, summing to 21 min.", "r²SCAN single point (26 atoms, 28 k-points, spin-polarised): 61 s on 4 vCPUs (AMD EPYC).", "r²SCAN single point (130 atoms, 36 k-points, spin-polarised, cell with vacuum): 19 min on 32 vCPUs (Intel Xeon).", "r²SCAN single point with band energies, 3 runs (spin-polarised): from 15 s (26 atoms, 36 k-points, bands at 1 k-point) to 10 min (130 atoms, 8 k-points, bands at 22 k-points, cell with vacuum) on 16 vCPUs (AMD EPYC), summing to 14 min.", "HSE06 single point with band energies (26 atoms, 36 k-points, bands at 7 k-points, spin-polarised): 3.0 min on 16 vCPUs (AMD EPYC).", "HSE06 single point, 2 runs (spin-polarised, cell with vacuum): 3.8 min (52 atoms, 6 k-points) and 4.6 min (78 atoms, 3 k-points) on 16 vCPUs (AMD EPYC).", "r²SCAN single point (78 atoms, 9 k-points, spin-polarised, cell with vacuum): 17 min on 32 vCPUs (Intel Xeon).", "r²SCAN single point (78 atoms, 36 k-points, spin-polarised, cell with vacuum): 13 min on 16 vCPUs (AMD EPYC).", "Together these used 46 vCPU-hours.", "These runs were for 5 cuts of its faces together."]}}